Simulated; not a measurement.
{"formula": "C2H6BaN8O4", "space_group": "C2/c", "property": "Seebeck coefficient against doping and temperature", "of": {"carriers": "holes"}, "method": {"name": "Boltzmann equation at a constant relaxation time, on r²SCAN's bands with spin–orbit coupling and without rVV10", "program": "The DFT code and BoltzTraP2 26.3.1", "known_error": "In our only tests with gaps over 1 eV in r²SCAN, on three oxides and TiCoSb, whose gaps reach 2.2 eV, it fell short of all 14 measured coefficients, typically by a third. Our checks add no k-points between the lines that a note describes, so a value can occasionally be off by several times what they show, above all where many bands cross near an edge, as in a supercell."}, "notes": ["Each mass is that of one parabolic band with as many holes and the same conductivity or Seebeck coefficient.", "The values without an axis are for grains of all orientations side by side. In so low a symmetry the axes are the conductivity's principal ones, which are found anew at each doping and temperature.", "While one sign of carrier conducts, the coefficient depends on how the relaxation time changes with energy, and not on its length. The second set of values has scattering in proportion to the density of states, which in doped crystals missed measurements by more, nearly always falling short, and sometimes had the wrong sign.", "Doping only moves the Fermi level in the static crystal's bands, which is crude at 10²¹ per cm³. Phonon drag and polarons are left out, and whether the crystal can be so doped or so heated isn't calculated.", "The remaining notes are on the crystal's structure and ground state.", "The gap in r²SCAN+rVV10 is typically 20 to 30% too narrow, by our tests."], "caution": "Some of these results are doubtful; see the notes after them.", "values": {"net_doping_per_cm3": [1e+18, 1e+19, 1e+20, 1e+21], "seebeck_coefficient_microvolt_per_K": {"300 K": [713, 514, 317, 130], "600 K": [776, 578, 380, 182], "900 K": [808, 609, 411, 212]}, "seebeck_coefficient_with_scattering_by_density_of_states_microvolt_per_K": {"300 K": [669, 470, 273, 88], "600 K": [746, 548, 350, 157], "900 K": [794, 596, 398, 204]}, "seebeck_coefficient_by_axis_microvolt_per_K": {"best conducting": {"300 K": [719, 521, 324, 138], "600 K": [776, 578, 380, 180], "900 K": [799, 601, 402, 201]}, "second": {"300 K": [698, 500, 302, 110], "600 K": [757, 559, 360, 164], "900 K": [798, 599, 402, 210]}, "third": {"300 K": [739, 541, 343, 153], "600 K": [838, 640, 442, 248], "900 K": [866, 668, 469, 262]}}, "conductivity_over_relaxation_time_1e18_per_ohm_m_s": {"300 K": [0.0049, 0.049, 0.48, 4.1], "600 K": [0.0032, 0.032, 0.32, 2.8], "900 K": [0.0023, 0.023, 0.23, 2.1]}, "conductivity_over_relaxation_time_by_axis_1e18_per_ohm_m_s": {"best conducting": {"300 K": [0.0082, 0.082, 0.81, 7.1], "600 K": [0.0056, 0.056, 0.55, 5.0], "900 K": [0.004, 0.04, 0.39, 3.6]}, "second": {"300 K": [0.0055, 0.055, 0.53, 4.2], "600 K": [0.0031, 0.031, 0.3, 2.6], "900 K": [0.0021, 0.021, 0.21, 1.9]}, "third": {"300 K": [0.001, 0.01, 0.1, 0.98], "600 K": [0.00095, 0.0095, 0.095, 0.92], "900 K": [0.00094, 0.0094, 0.093, 0.9]}}, "fermi_level_below_the_valence_band_top_eV": {"300 K": [-0.16, -0.1, -0.04, 0.04], "600 K": [-0.37, -0.26, -0.14, -0.01], "900 K": [-0.61, -0.43, -0.25, -0.06]}, "conductivity_mass_in_electron_masses": {"300 K": [5.8, 5.8, 5.9, 6.9], "600 K": [8.8, 8.8, 8.9, 10], "900 K": [12, 12, 12, 13]}, "seebeck_mass_in_electron_masses": {"300 K": [5.5, 5.5, 5.4, 5.0], "600 K": [4.5, 4.5, 4.4, 4.1], "900 K": [3.8, 3.8, 3.8, 3.6]}, "highest_power_factor_over_relaxation_time_1e10_W_per_m_K2_s": {"300 K": 7.6, "600 K": 9.4, "900 K": 9.6}, "doping_at_that_power_factor_per_cm3": {"300 K": 6e+20, "600 K": 9e+20, "900 K": 1e+21}, "seebeck_coefficient_at_that_power_factor_microvolt_per_K": {"300 K": 174, "600 K": 189, "900 K": 212}, "gap_of_these_bands_eV": 4.09}, "structure": {"cell": {"a": 15.451, "b": 6.156, "c": 9.143, "beta": 107.06}, "sites": [["Ba", "4e", 0, 0.1416, 0.25], ["C", "8f", 0.1931, 0.4619, 0.8533], ["O", "8f", 0.0101, 0.2451, 0.5673], ["O", "8f", 0.1077, 0.4836, 0.8116], ["N", "8f", 0.1644, 0.0228, 0.0072], ["N", "8f", 0.1678, 0.0971, 0.1413], ["N", "8f", 0.2461, 0.387, 0.7707], ["N", "8f", 0.25, 0.4878, 0.4921], ["H", "8f", 0.044, 0.3188, 0.9234], ["H", "8f", 0.0578, 0.3279, 0.6411], ["H", "8f", 0.2377, 0.4333, 0.5944]], "relaxed_in": "r²SCAN+rVV10", "starting_structure": "a measured one from the Crystallography Open Database"}, "ground_state": {"method": "r²SCAN+rVV10", "program": "dft", "energy_above_hull_meV_per_atom": 204, "magnetic_order": "none"}, "notes_on_the_results": {"notes": ["The holes are so heavy that they may hop rather than move in bands, which the calculation assumes.", "The bands have a gap of 4.09 eV, against a gap of 4.09 eV without spin–orbit coupling.", "Within 0.3 eV of their top, the valence bands have maxima at Γ (one valley), at the zone-boundary point k = (0, 0, 0.5) (one valley, 0.01 eV lower) and at a point near k = (0.01, 0.26, 0) (2 valleys, 0.18 eV lower). Here k is in the reciprocal axes of the conventional cell. Valleys with a barrier of under 15 meV between them count as one. Where two bands cross, the interpolation can make the crossing look like a valley.", "The sums count the calculated bands' states within 1.2 eV of the band edges, with BoltzTraP2's limit on the Fermi function's argument (fd._FD_XMAX) set to 60. For the second set, our script finds the mean squared velocity at each energy in bins of 0.005 meV, on up to eight randomly shifted k-meshes.", "BoltzTraP2 interpolated the bands from 636 k-points that symmetry leaves distinct, and misses further points near the edges by about 1 meV. The crystal's lattice planes lie up to 8.7 Å apart, so each k-point near a band edge was put on a line of 16 across the zone, at right angles to those planes. As a check, the sums were repeated with lines of half as many, and with a Fourier series that is smoother from one line to the next, each time with other random shifts. That changes the given tables of Seebeck coefficients and conductivities by 2% or less, with a coefficient's size taken as at least 86 μV/K and at most 500.", "The highest power factor is sought among the dopings of 10¹⁷ to 10²¹ per cm³ that give the coefficient the carriers' own sign, and leave the Fermi level within 0.5 eV of the gap. At 900 K it is still rising at one of those limits."]}, "run_times": {"this_property": ["r²SCAN single point, 2 runs (42 atoms): 9 s (30 k-points) and 13 s (96 k-points) on 16 vCPUs (AMD EPYC).", "r²SCAN single point with band energies, 2 runs (42 atoms, 30 k-points): 9 s (bands at 10 k-points) and 17 s (bands at 58 k-points) on 16 vCPUs (AMD EPYC).", "r²SCAN+SOC single point with band energies, 2 runs (42 atoms, 30 k-points): 52 s (bands at 32 k-points) and 2.1 min (bands at 99 k-points) on 16 vCPUs (Intel Xeon).", "r²SCAN+SOC single point with band energies, 3 runs (42 atoms, 30 k-points, bands at 181 k-points): 4.0 to 8.0 min each on 16 vCPUs (Intel Xeon), summing to 18 min.", "BoltzTraP2, band interpolation and Boltzmann transport, 3 runs (42 atoms, 12 bands): from 17 s (324 irreducible k-points) to 24 s (636 irreducible k-points) on 4 vCPUs (AMD EPYC), summing to 59 s.", "BoltzTraP2, band interpolation and search for valleys (42 atoms, 12 bands, 99 irreducible k-points): 3 s on 4 vCPUs (AMD EPYC).", "Together these used 5.7 vCPU-hours."]}}